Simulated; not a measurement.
{"formula": "Mg5RhPt6", "space_group": "Immm", "property": "Bader charges", "method": {"name": "r²SCAN, with Bader's analysis of the density", "program": "our DFT code", "known_error": "In our tests on over 100 crystals, our DFT code's and VASP's mean charges of an element differed by 0.01 e in the median, and by about 0.3 e at most, in perchlorates, where our DFT code's match a calculation with all the electrons."}, "notes": ["Sites are numbered by element in the order of the structure's list, and are given only where an element's atoms differ by 0.05 e or more.", "A Bader charge is not an oxidation state: in a salt it's usually smaller, and in an alloy it also counts how the atoms share the space.", "Our own script averages the atoms' charges, and gives any maximum of the density on a bond between two like atoms of a non-metal or metalloid to those atoms.", "Electrons between the atoms, as in an electride, count as an atom's unless the density has a maximum there.", "The values leave out spin–orbit coupling."], "structure": {"cell": {"a": 4.065, "b": 7.452, "c": 12.113}, "sites": [["Mg", "2a", 0, 0, 0], ["Mg", "4i", 0, 0, 0.3462], ["Mg", "4j", 0.5, 0, 0.1703], ["Rh", "2d", 0.5, 0, 0.5], ["Pt", "4h", 0, 0.2591, 0.5], ["Pt", "8l", 0, 0.2454, 0.1663]], "relaxed_in": "r²SCAN", "starting_structure": "a calculated one from the Alexandria database"}, "values": {"mean_charges_e": {"Mg": 1.62, "Rh": -0.27, "Pt": -1.31}, "charges_of_unlike_sites_e": {"Pt1": -1.23, "Pt2": -1.34}, "mean_basin_volumes_Å3": {"Mg": 5.1, "Rh": 16.7, "Pt": 23.5}}, "ground_state": {"method": "r²SCAN", "program": "our DFT code", "energy_above_hull_meV_per_atom": 40, "magnetic_order": "none"}, "run_times": {"this_property": ["Our DFT code, r²SCAN single point with Bader charges (12 atoms, 540 k-points): 14 s on 16 vCPUs (AMD EPYC)."]}}